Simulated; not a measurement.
{"formula": "Na3PaSn2S6", "space_group": "C2/m", "property": "electric field gradients and quadrupole couplings", "method": {"name": "r²SCAN", "program": "dft", "known_error": "In our tests on 74 crystals, 83 quadrupole couplings of various elements lay typically 10% from the measured ones, and within 25% four times in five, though small ones can be far off."}, "notes": ["The gradients are for atoms at rest. Vzz is the tensor's principal value of largest size. A coupling is the size of eQVzz/h, for the isotope's tabulated quadrupole moment Q (Stone, IAEA, INDC(NDS)-0833, 2021). A site's number counts its element's sites in the structure's order. The gradients are calculated with harder PAW data than usual, which can change the gradients at elements other than Pa by about a tenth.", "Spin–orbit coupling is left out, which can move the gradients at and beside Pa and Sn. In our tests it moved some heavy elements' by next to nothing, and Bi's in Bi₂Se₃ by over half.", "The remaining notes are on the crystal's structure and ground state.", "Few compounds of Pa have been made, so a missing competing phase is likelier than usual.", "The gap in r²SCAN is typically 20 to 30% too narrow, by our tests.", "With spin–orbit coupling a gap in r²SCAN is usually too narrow, so it needn't be nearer the real one than the gap without."], "values": {"sites": {"Na1": {"Vzz_1e21_V_per_m2": 0.74, "asymmetry": 0.6, "isotope": "23Na", "quadrupole_coupling_size_MHz": 1.87, "highest_NQR_line_MHz": 0.989}, "Na2": {"Vzz_1e21_V_per_m2": -0.35, "asymmetry": 0.46, "isotope": "23Na", "quadrupole_coupling_size_MHz": 0.873, "highest_NQR_line_MHz": 0.452}, "Pa": {"Vzz_1e21_V_per_m2": 13.5, "asymmetry": 0.22, "Vzz_axis": "at 57° to its shortest bond (to S)"}, "Sn": {"Vzz_1e21_V_per_m2": 0.33, "asymmetry": 0.04}, "S1": {"Vzz_1e21_V_per_m2": -4.35, "asymmetry": 0.07, "isotope": "33S", "quadrupole_coupling_size_MHz": 7.3, "highest_NQR_line_MHz": 3.65}, "S2": {"Vzz_1e21_V_per_m2": -3.77, "asymmetry": 0.08, "isotope": "33S", "quadrupole_coupling_size_MHz": 6.33, "highest_NQR_line_MHz": 3.17}}}, "structure": {"cell": {"a": 7.142, "b": 12.379, "c": 6.895, "beta": 110.37}, "sites": [["Na", "2a", 0, 0, 0], ["Na", "4g", 0, 0.3268, 0], ["Pa", "2d", 0, 0.5, 0.5], ["Sn", "4h", 0, 0.1651, 0.5], ["S", "4i", 0.2662, 0, 0.7273], ["S", "8j", 0.2324, 0.3452, 0.7313]], "relaxed_in": "r²SCAN", "starting_structure": "a calculated one from the Alexandria database"}, "ground_state": {"method": "r²SCAN", "program": "dft", "energy_above_hull_meV_per_atom": 19, "magnetic_order": "none"}, "run_times": {"this_property": ["r²SCAN single point with electric field gradients (12 atoms, 135 k-points, 800 eV cutoff): 86 s on 4 vCPUs (Intel Xeon)."]}}